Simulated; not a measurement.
{"step": "Al(CH3)2Cl2* → Al(CH3)Cl2* + CH3*", "face": "RuAl(110)", "about": "Part of a network of reactions for the thermal atomic layer deposition of RuAl on itself. The slab was cut from the crystal at rev-vdW-DF2's lattice (a = 2.993 Å), and is 6.3 Å thick, with its lowest 50% of atoms held and Al and Ru outermost. In rev-vdW-DF2 its surface energy is 42% above that of the lowest face that was tried, (100), at chemical potentials midway between those of the film's equilibria with its two neighbouring solids. In rev-vdW-DF2's tests of this slab with Cl, CO and an adatom, a finer k-mesh than the energies' moved an energy of adsorption by up to 0.007 eV (0.4%), a wider cell (where the site was the same) by 0.01 eV (0.6%), and more held layers by 0.05 eV (2.7%), where the percentages are of those energies' mean size. The clean slab has no moment in rev-vdW-DF2, but r²SCAN+rVV10 has a magnetic state that is 1 meV an atom lower, which isn't used.", "method": "Plane-wave PAW DFT in our DFT code. rev-vdW-DF2 made the structures and vibrations, from starts that learned potentials proposed, and r²SCAN+rVV10, optB88-vdW and RPBE are single points on those structures. optB88-vdW is close kin to rev-vdW-DF2, so their agreement shows little, and RPBE has no dispersion, so it binds large fragments too weakly. A star marks what is adsorbed. Each fragment is alone in its cell on a clean face, where a film that grows is crowded and rough. Energies are electronic, with no zero-point energy unless they say so. The slab is Al32Ru32, with its lowest 32 atoms held, in a cell of 1.01 nm² by 25 Å, with a dipole correction. Its k-mesh is 2×2 shifted for structures and 3×3 for energies, which are extrapolated from a Gaussian smearing of 0.2 eV. Each energy had a search for lower electronic states. rev-vdW-DF2's also tested for a magnet, and the other methods have spin only where it found one. Wavenumbers are with the slab held still, so by the reduced mass the stretch of a bond to one of its atoms is too low, by up to about half where that atom is much the lighter. Reactants and products are each at their lowest found, and apart, from runs that aren't among those timed here. Atoms count as bonded within 1.22 times the sum of their covalent radii plus 0.1 Å, and hollows of different stacking aren't told apart.", "search": "The learned potential PET-MAD began 18 scans and 40 guesses with the bonds half made, and refined the lowest, which it also tried at 24 other places. Another learned potential climbed from 32 copies of the lowest tops. DFT tried 5 of the lowest paths, and a lower one may exist. Moves between sites and conformers are taken to be faster than the step. One calculator jumped between all these structures, which is the likely cause of any warning on its trajectory's energy.", "known_errors": ["Against 15 barriers of small molecules on Ru, Rh, Ir and NiAl, derived from measurements (three are those of functionals that match molecular beams, one of them RPBE), the mean absolute error was 0.41 eV (46% of the mean size) in rev-vdW-DF2, 0.50 (55%) in r²SCAN+rVV10, 0.35 (39%) in optB88-vdW and 0.16 (18%) in RPBE. On average rev-vdW-DF2 put the 7 from the gas 0.56 eV (77%) too low, the 5 splittings on the surface 0.29 eV (31%) too low and the 3 recombinations 0.28 eV (22%) too high. In rev-vdW-DF2, 29 differences between them of over 0.2 eV (0.87 on average) were 58% off, and 86% had the right sign. So rev-vdW-DF2 missed our pass mark (0.2 eV and 25%, with differences under 50% off and 85% right in sign). RPBE met it. Trends between faces are barely tested. No measured case had a halogen, a precursor or a large ligand, or was on Mo or a silicide.", "In all 26 whole reactions that were checked against tabulated enthalpies (of metal halides, carbonyls and RuO₄), all four methods put the way from the gaseous precursor to the film too far uphill, by a mean 1.6 to 1.9 eV a molecule (47% to 57% of the mean size). Their spread doesn't show this error, and how it's shared among the steps is unknown.", "A random 162 steps were searched again on PET-MAD alone, about three times as hard and from another seed. In rev-vdW-DF2 its top was over 0.1 eV lower (about 14% of a typical barrier) in 24, and that much higher in 11. Only 10 of the lower ones were converged saddles that lead to the products, and those were at most 0.5 eV lower.", "As a test of the program alone, VASP made r²SCAN+rVV10 single points on the same structures for 1099 steps of smaller fragments without spin. Its barriers differed from our DFT code's by a mean 0.004 eV (0.6% of their mean size), and by at most 0.03."], "top_above_the_reactants_eV": {"rev-vdW-DF2": 0.06, "r²SCAN+rVV10": 0.03, "optB88-vdW": 0.05, "RPBE": 0.04, "range": "0.03 eV, of values near zero (0.03 eV without RPBE)"}, "reaction_energy_eV": {"rev-vdW-DF2": -0.5, "r²SCAN+rVV10": -0.63, "optB88-vdW": -0.51, "RPBE": -0.59, "range": "0.13 eV, 23% of their mean size (0.13 eV without RPBE)", "signs": "agree"}, "rates": {"about": "By transition-state theory, at kT/h over the highest in free energy of the top and the two sides, with no tunnelling, diffusion or count of equivalent paths. Where two fragments meet, a constant is per site, and is to be multiplied by both coverages. The adsorbate's atoms vibrate harmonically on a rigid slab, with imaginary modes and those under 50 cm⁻¹ raised to that, which understates the entropy of what is loosely bound.", "°C": [200, 300, 400], "forward": {"rev-vdW-DF2_zero_point_change_to_the_top_eV": 0.0, "rev-vdW-DF2_prefactor_over_the_top_at_300_°C_per_s": "2.2e+12", "log10_rate_constant_per_s": {"rev-vdW-DF2": [11.8, 11.9, 11.9], "r²SCAN+rVV10": [12.0, 12.1, 12.1], "optB88-vdW": [11.8, 11.9, 12.0], "RPBE": [11.9, 12.0, 12.0], "range": [0.2, 0.2, 0.2], "range_without_RPBE": [0.2, 0.2, 0.2]}}, "backward": {"rev-vdW-DF2_zero_point_change_to_the_top_eV": 0.01, "rev-vdW-DF2_prefactor_over_the_top_at_300_°C_per_s": "4.0e+12", "log10_rate_constant_per_s": {"rev-vdW-DF2": [6.5, 7.6, 8.4], "r²SCAN+rVV10": [5.4, 6.7, 7.6], "optB88-vdW": [6.5, 7.6, 8.4], "RPBE": [5.8, 7.0, 7.8], "range": [1.1, 0.9, 0.8], "range_without_RPBE": [1.1, 0.9, 0.8]}}}, "in_rev-vdW-DF2": {"apart": {"Al(CH3)2Cl2*": "Al to 1 Al and 1 Ru; C to 2 Ru; H to 1 Ru; Cl to 1 Ru; Cl to 1 Al and 1 Ru", "Al(CH3)Cl2*": "Al to 1 Al and 2 Ru; Cl to 1 Ru (×2)", "CH3*": "C to 1 Al and 2 Ru"}, "along_the_path": {"before": {"eV_against_the_top_on_the_structures_mesh": -0.05, "parting_Al1–C6_Å": 2.64, "bonded": "Al to 1 Al and 1 Ru; C to 2 Ru; H to 1 Ru; Cl to 1 Ru; Cl to 1 Al and 1 Ru"}, "top": {"eV_against_the_top_on_the_structures_mesh": 0.0, "parting_Al1–C6_Å": 2.65, "bonded": "Al to 1 Al and 1 Ru; C to 2 Ru; H to 1 Ru; Cl to 1 Ru; Cl to 1 Al"}, "after": {"eV_against_the_top_on_the_structures_mesh": -0.85, "parting_Al1–C6_Å": 2.91, "bonded": "Al to 2 Al and 2 Ru; C to 2 Ru; H to 1 Ru; Cl to 1 Al and 2 Ru (×2)"}}, "at_the_top": {"bonds_to_the_slab_Å": {"Al1–Ru(s)": [2.5], "Al1–Al(s)": [2.74], "C6–Ru(s)": [2.22, 2.36], "H7–Ru(s)": [1.84], "Cl10–Ru(s)": [2.58], "Cl11–Al(s)": [2.5]}, "own_bonds_Å": {"Al1–C2": 1.96, "C6–H7": 1.19, "Al1–Cl10": 2.39, "Al1–Cl11": 2.56}, "bader_charge_e": -0.5, "bader_charges_e": {"Al1": 2.02, "C2": -0.71, "C6": -0.38, "Cl10": -0.71, "Cl11": -0.75}, "work_function_eV": {"clean": 4.91, "with_it": 4.86}, "d_band_centre_of_the_bonded_atoms_when_clean_eV": -0.83, "largest_move_of_a_slab_atom_Å": 0.25, "wavenumbers_cm-1": "58i 47 72 80 97 107 127 140 154 166 197 238 250 256 346 389 636 658 660 675 852 1179 1241 1352 1399 1401 1524 2019 2905 2938 2970 3013 3021", "structure_Å": "Al1 0.00 0.00 2.27; C2 -0.70 0.20 4.08; H3 -0.32 -0.59 4.74; H4 -1.80 0.14 4.07; H5 -0.43 1.18 4.52; C6 0.60 2.56 1.93; H7 1.14 3.62 1.88; H8 -0.27 2.85 2.54; H9 1.32 2.06 2.60; Cl10 2.31 -0.58 2.44; Cl11 -0.44 -2.52 2.08; Al(s) 0.61 -1.03 -0.20; Ru(s) -0.20 1.40 0.21; Ru(s) 1.39 3.77 0.06; Ru(s) 3.18 -1.09 0.06; Al(s) -1.20 -3.57 -0.05"}}, "notes": ["Past the top further bonds part, to give Al(CH3)* + CH3* + 2 Cl*, so the path doesn't end at the equation's products, and any backward rate follows only from detailed balance."], "doubts": ["Some of these results are doubtful; see the notes after them."], "notes_on_the_results": {"doubts": ["Al(CH3)2Cl2* is 0.29 eV higher in rev-vdW-DF2 in the lowest pose found with no bond past the usual limit."]}, "run_times": ["a search for a fragment's poses with the learned potential PET-MAD (75 atoms): 730 s on 16 vCPUs (AMD EPYC).", "a search for a step's saddles with the learned potential PET-MAD (75 atoms): 1,893 s on 16 vCPUs (Intel Xeon).", "rev-vdW-DF2 search for a saddle and its ends in our DFT code, with the learned potential PET-MAD choosing the steps, 3 runs (75 atoms): 216 to 1,044 s each on 16 vCPUs (AMD EPYC).", "rev-vdW-DF2 relaxation of a slab in our DFT code (64 atoms): 22 s on 16 vCPUs (AMD EPYC).", "rev-vdW-DF2 single point on a slab in our DFT code, with a search for lower electronic states, 3 runs (64 to 75 atoms): 15 to 615 s each on 16 vCPUs (AMD EPYC, Intel Xeon).", "r²SCAN+rVV10 single point on a slab in our DFT code, with a search for lower electronic states, 2 runs (64 to 75 atoms): 98 to 202 s each on 16 vCPUs (AMD EPYC, Intel Xeon).", "optB88-vdW single point on a slab in our DFT code, with a search for lower electronic states, 2 runs (64 to 75 atoms): 29 to 53 s each on 16 vCPUs (AMD EPYC).", "RPBE single point on a slab in our DFT code, with a search for lower electronic states, 2 runs (64 to 75 atoms): 24 to 25 s each on 16 vCPUs (AMD EPYC).", "searches for saddles and their ends with a learned potential, and not DFT (75 atoms): 36 s on one shared H100.", "rev-vdW-DF2 force constants of an adsorbate by finite differences in our DFT code, 2 runs (75 atoms): 388 to 919 s each on 16 vCPUs (Intel Xeon)."]}